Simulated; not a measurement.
{"formula": "C9H12ClN3O3Zn", "space_group": "P-1", "property": "relaxed structure and formation energy", "method": {"name": "r²SCAN+rVV10", "program": "dft", "known_error": "On molecular and organic crystals with hydrogen in our tests, none with a Hubbard U, it put 14 formation energies 0.1 eV per atom below their measured enthalpies, and made volumes 5% too small, on average. Its competing phases and elements may have used any of our builds. Put on one zero, their energies agreed within 0.13 meV per atom in nine of ten, but about one magnetic run in fifty ended in another state."}, "notes": ["The hull is built from a list of measured and predicted phases of these elements, in the same method. Most of those were relaxed by a learned potential and then loosely by DFT, which in a few left the potential's cell as it was.", "The formation energy leaves out zero-point energy, which matters with so much hydrogen, and in our tests those of compounds rich in N–H bonds lay 0.06 to 0.19 eV per atom below their measured enthalpies.", "The cohesive energy is relative to free atoms, and not to free molecules.", "An organic compound can lie far above the hull and still keep, since its bonds change only over high barriers.", "The groups are judged by their atoms' distances, and leave out bonds to metals.", "A label such as N1 counts that element's sites, in the structure's order.", "The formation energy is relative to N₂ molecules, H₂ molecules, hcp Zn, graphite, O₂ molecules and Cl₂ molecules.", "Our list of phases has no other structure of this formula, so none was compared.", "In a crystal of molecules, the gap in r²SCAN+rVV10 was typically 35 to 45% narrower than by G₀W₀ in our tests."], "values": {"formation_energy_eV_per_atom": -0.366, "energy_above_hull_meV_per_atom": 196, "cohesive_energy_eV_per_atom": 4.62, "band_gap_eV": 2.46, "gap_is_direct": true, "least_direct_gap_eV": 2.46, "density_g_per_cm3": 1.79, "volume_Å3_per_atom": 9.95, "magnetic_order": "none", "covalent_groups_of_non_metals_per_formula_unit": {"C8H8N3O2": 1, "CH4O": 1}, "dimensions_of_bonding": 0, "is_polar": false, "nearest_neighbours_Å": {"H–O": 0.97, "N–H": 1.02, "H–C": 1.08, "C–O": 1.26, "N–C": 1.29, "C–C": 1.38, "Zn–O": 1.99, "H–Cl": 2.1}, "neighbours": {"N1": "1 H at 1.03 Å, 1 C at 1.36 Å and 1 N at 1.36 Å (C–N–N 117°)", "N2": "2 H at 1.02 Å (119° apart) and 1 C at 1.33 Å", "N3": "1 C at 1.29 Å, 1 N at 1.36 Å (C–N–N 118°) and 1 Zn at 2.05 Å", "H1 and H3": "1 N at 1.02 Å, facing 1 O at 1.84 to 1.99 Å (N–H···O 155 to 175°)", "H2": "1 N at 1.03 Å, facing 1 Cl at 2.10 Å (N–H···Cl 177°)", "H4, H5, H6, H7, H8, H9, H10 and H12": "1 C at 1.08 to 1.09 Å", "H11": "1 O at 0.97 Å, facing 1 O at 1.84 Å (O–H···O 162°)", "Zn": "3 O (1 at 1.99, 1 at 2.07 and 1 at 2.12 Å), 1 N at 2.05 Å and 1 Cl at 2.26 Å", "C1": "1 H at 1.09 Å, 1 N at 1.29 Å and 1 C at 1.43 Å (N–C–C 125°)", "C2": "3 C (1 at 1.41 and 2 at 1.43 Å)", "C3, C4, C5 and C8": "1 H at 1.08 to 1.09 Å and 2 C at 1.38 to 1.41 Å (C–C–C 119 to 122°)", "C6": "1 O at 1.26 Å and 2 N at 1.33 and 1.36 Å", "C7": "1 O at 1.33 Å and 2 C at 1.40 and 1.43 Å", "C9": "3 H at 1.09 Å and 1 O at 1.43 Å", "O1": "1 C at 1.26 Å and 1 Zn at 2.12 Å (C–O–Zn 112°)", "O2": "1 H at 0.97 Å and 1 C at 1.43 Å", "O3": "1 C at 1.33 Å and 2 Zn at 1.99 and 2.07 Å", "Cl": "1 H at 2.10 Å (bonded to another atom) and 1 Zn at 2.26 Å"}, "shortest_distances_of_other_pairs_Å": {"Zn–Zn": 3.13}, "lowest_mixture_of_other_formulas": [{"formula": "C", "share_of_atoms": 0.293}, {"formula": "NH3·H2O", "space_group": "Pbca", "share_of_atoms": 0.241, "formation_energy_eV_per_atom": -0.675}, {"formula": "NH4Cl", "space_group": "P-43m", "share_of_atoms": 0.207, "formation_energy_eV_per_atom": -0.706, "structure_is_from": "the Materials Project"}, {"formula": "NH4CH2O2N", "space_group": "Ibam", "share_of_atoms": 0.19, "formation_energy_eV_per_atom": -0.731, "structure_is_from": "the Materials Project"}, {"formula": "ZnO", "space_group": "P6_3mc", "share_of_atoms": 0.069, "formation_energy_eV_per_atom": -1.665, "structure_is_from": "the Materials Project"}], "energy_above_that_mixture_meV_per_atom": 196}, "structure": {"cell": {"a": 6.765, "b": 8.067, "c": 11.442, "alpha": 72.9, "beta": 79.5, "gamma": 77.1}, "sites": [["N", "2i", 0.0118, 0.1527, 0.3028], ["N", "2i", 0.0643, 0.0806, 0.1177], ["N", "2i", 0.0947, 0.164, 0.3994], ["H", "2i", 0.0889, 0.8983, 0.8861], ["H", "2i", 0.139, 0.7919, 0.7077], ["H", "2i", 0.1623, 0.0254, 0.0544], ["H", "2i", 0.1857, 0.715, 0.5336], ["H", "2i", 0.1768, 0.5118, 0.2001], ["H", "2i", 0.1789, 0.3937, 0.8555], ["H", "2i", 0.2604, 0.5899, 0.3748], ["H", "2i", 0.4077, 0.7337, 0.1179], ["H", "2i", 0.3723, 0.6333, 1.006], ["H", "2i", 0.4413, 0.218, 0.7382], ["H", "2i", 0.4416, 0.9521, 0.8854], ["H", "2i", 0.4005, 0.2833, 1.0094], ["Zn", "2i", 0.4071, 0.1015, 0.3773], ["C", "2i", 0.0247, 0.7631, 0.5205], ["C", "2i", 0.0398, 0.2655, 0.5835], ["C", "2i", 0.0607, 0.5906, 0.2498], ["C", "2i", 0.1075, 0.6353, 0.3478], ["C", "2i", 0.1379, 0.3559, 0.781], ["C", "2i", 0.1413, 0.0861, 0.2152], ["C", "2i", 0.2412, 0.2063, 0.6179], ["C", "2i", 0.2861, 0.257, 0.7158], ["C", "2i", 0.4351, 0.7382, 0.0202], ["O", "2i", 0.3285, 0.0346, 0.2279], ["O", "2i", 0.3388, 0.9063, 0.9512], ["O", "2i", 0.3836, 0.1065, 0.5591], ["Cl", "2i", 0.4425, 0.6672, 0.7319]], "relaxed_in": "r²SCAN+rVV10", "before_relaxation": {"source": "a measured one from the Crystallography Open Database", "space_group": "P-1", "cell": {"a": 6.906, "b": 8.358, "c": 11.767, "alpha": 75.07, "beta": 80.56, "gamma": 76}, "sites": [["N", "2i", 0.0202, 0.1473, 0.3053], ["N", "2i", 0.0729, 0.0758, 0.1254], ["N", "2i", 0.1024, 0.1628, 0.4013], ["H", "2i", 0.0543, 0.8912, 0.8788], ["H", "2i", 0.107, 0.8244, 0.6995], ["H", "2i", 0.1496, 0.0368, 0.069], ["H", "2i", 0.1525, 0.7342, 0.5311], ["H", "2i", 0.155, 0.5186, 0.2181], ["H", "2i", 0.1698, 0.392, 0.8366], ["H", "2i", 0.2296, 0.5977, 0.3745], ["H", "2i", 0.3853, 0.7316, 0.0993], ["H", "2i", 0.3902, 0.6536, 0.9909], ["H", "2i", 0.4142, 0.2266, 0.7318], ["H", "2i", 0.4146, 0.9395, 0.8998], ["H", "2i", 0.4296, 0.27, 0.9976], ["Zn", "2i", 0.4134, 0.1007, 0.381], ["C", "2i", 0.0167, 0.7669, 0.5208], ["C", "2i", 0.0452, 0.2645, 0.5813], ["C", "2i", 0.0565, 0.5859, 0.2596], ["C", "2i", 0.0997, 0.6335, 0.353], ["C", "2i", 0.1376, 0.3606, 0.7729], ["C", "2i", 0.1512, 0.0852, 0.2194], ["C", "2i", 0.2431, 0.2066, 0.6158], ["C", "2i", 0.2845, 0.2595, 0.7099], ["C", "2i", 0.4273, 0.7413, 0.0164], ["O", "2i", 0.334, 0.0394, 0.2306], ["O", "2i", 0.3335, 0.9008, 0.9525], ["O", "2i", 0.384, 0.1067, 0.5588], ["Cl", "2i", 0.4395, 0.681, 0.7168]]}}, "measured": ["Measured at 298 K: a = 6.906 Å, b = 8.358 Å, c = 11.767 Å, α = 75.07°, β = 80.56° and γ = 76.00° (Wang et al., Acta Crystallographica C, 2010; COD 2017803). The relaxed volume is 8.8% smaller. In the measured cell, the relaxed fractional coordinates put every atom but H within 0.19 Å of its measured place, and every H within 0.31 Å. A measured place of H is often rough, above all where it was found with X-rays, which hardly see H and put it too near the atom that it is bonded to."], "notes_on_the_results": {"notes": ["DFT reaches this structure both by itself and after a learned potential has taken the relaxation's first steps. No distortion of lower symmetry was looked for, except any that an order of spins or orbitals brings, so the crystal may be unstable against one.", "Its volume ends 9% smaller than in the measured structure from which it began. The calculation leaves out thermal and zero-point expansion.", "Through its 1 N, 3 O and 1 Cl, Zn shares an edge with 1 Zn. That count leaves out C.", "The strongest bonds, judged by their lengths, form separate Zn₂C₁₆O₄N₆H₁₆Cl₂ and CH₄O groups, and the shortest contact between those is H–O at 1.84 Å. Between atoms other than H it is O–O at 2.78 Å.", "No moments survive from a start with parallel spins.", "The band gap is direct, at Γ."]}, "run_times": {"relaxation_and_ground_state": ["The learned potential PET-MAD, first guess at the structure, which DFT may not use (58 atoms): 57 s on 4 vCPUs (AMD EPYC).", "r²SCAN+rVV10 single point, 2 runs (58 atoms, 18 k-points, spin-polarised): 15 to 16 s each on 16 vCPUs (AMD EPYC).", "r²SCAN+rVV10 relaxation, 5 runs (58 atoms): from 9 s (18 k-points, 2 steps) to 38 s (18 k-points, 18 steps) on 16 vCPUs (AMD EPYC), summing to 1.7 min.", "r²SCAN+rVV10 single point with band energies, 2 runs (58 atoms, 18 k-points): 11 s (bands at 15 k-points) and 19 s (bands at 94 k-points) on 16 vCPUs (AMD EPYC).", "Together these used 48 vCPU-minutes."]}}